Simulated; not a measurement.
{"formula": "Rb2SrV4O12", "space_group": "P4/nbm", "property": "electronic permittivity and Born charges", "method": {"name": "HSE06 perturbation theory, with the ions held, on the structure from r²SCAN", "program": "dft", "known_error": "In our tests of HSE06 on 19 crystals without moments, the electronic permittivity was typically 2% from the measured one, and at worst 35% too low."}, "notes": ["The indices and the reflectance, at normal incidence, hold well below the gap and above the vibrations, and the polarisability is by Clausius and Mossotti's relation. A single permittivity is a mean over directions, and the single index and the reflectance follow from the mean electronic permittivity. The principal indices are listed lowest first, and the birefringence is their spread.", "Tensors have x along a and y in the plane of a and b, and a Born tensor is that of the atom at its site's listed position, with a row for each direction of the field. An element's sites are numbered in the structure's order.", "The structure's stability wasn't tested in HSE06.", "The remaining notes are on the crystal's structure and ground state.", "In a chromate or an alkali metal's vanadate, the gap in r²SCAN can be too wide, as four were by 15 to 23% in our tests."], "structure": {"origin_choice": 2, "cell": {"a": 11.063, "c": 5.488}, "sites": [["Rb", "4e", 0, 0, 0], ["Sr", "2a", 0.25, 0.25, 0], ["V", "8l", 0.5284, 0.25, 0.5], ["O", "8m", 0.1217, 0.8783, 0.4322], ["O", "16n", 0.0559, 0.2208, 0.261]], "relaxed_in": "r²SCAN", "starting_structure": "a calculated one from the Materials Project"}, "values": {"electronic_permittivity": 2.93, "refractive_index": 1.71, "principal_refractive_indices": [1.684, 1.725, 1.725], "birefringence": 0.041, "reflectance_below_the_gap": 0.069, "electronic_polarisability_Å3_per_formula_unit": 31.4, "electronic_permittivity_tensor": [[2.97, 0, 0], [0, 2.97, 0], [0, 0, 2.84]], "born_charges_e": [{"site": "Rb", "mean": 1.28, "tensor": [[1.17, -0.23, -0.06], [-0.23, 1.17, 0.06], [-0.03, 0.03, 1.5]]}, {"site": "Sr", "mean": 3.41, "tensor": [[3.38, 0, 0], [0, 3.38, 0], [0, 0, 3.47]]}, {"site": "V", "mean": 3.81, "tensor": [[4.02, 0, 0], [0, 4.16, 0.14], [0, -0.31, 3.24]]}, {"site": "O1", "mean": -2.03, "tensor": [[-2.78, -1.95, -0.11], [-1.95, -2.78, 0.11], [-0.07, 0.07, -0.54]]}, {"site": "O2", "mean": -1.63, "tensor": [[-1.63, 0.27, 1.26], [0.27, -1.11, -0.37], [1.07, -0.34, -2.16]]}]}, "ground_state": {"method": "r²SCAN", "program": "dft", "energy_above_hull_meV_per_atom": 2, "magnetic_order": "none"}, "run_times": {"this_property": ["HSE06 single point (38 atoms, 4 k-points): 11 s on 16 vCPUs (AMD EPYC).", "HSE06 DFPT permittivity and Born charges with their ground state (38 atoms, 4 k-points, further k-points of its own for the field's response): 66 s on 16 vCPUs (AMD EPYC).", "Together these used 21 vCPU-minutes."]}}